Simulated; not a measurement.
{"formula": "GeBr2F10", "space_group": "P2_1/c", "property": "dielectric response", "method": {"name": "r²SCAN perturbation theory for the field, and r²SCAN+rVV10 finite displacements for the vibrations, at 0 K", "program": "dft", "known_error": "In our tests against measurements, in r²SCAN, electronic permittivities of main-group and closed-shell compounds were typically 4% too high (65 crystals), and static ones under 20 were 4% off (85, mostly measured at room temperature)."}, "notes": ["The indices and the reflectance, at normal incidence, hold well below the gap and above the vibrations, and the polarisability is by Clausius and Mossotti's relation. A single permittivity is a mean over directions, and the single index and the reflectance follow from the mean electronic permittivity. The principal indices are listed lowest first, and the birefringence is their spread.", "Tensors have x along a and y in the plane of a and b, and a Born tensor is that of the atom at its site's listed position, with a row for each direction of the field. An element's sites are numbered in the structure's order.", "The listed frequencies are harmonic, at Γ and transverse, with each degenerate set given once. Stability away from Γ wasn't calculated.", "The remaining notes are on the crystal's structure and ground state.", "The gap of a halide in r²SCAN+rVV10 is typically 25 to 35% too narrow, by our tests."], "structure": {"cell": {"a": 5.045, "b": 12.551, "c": 6.46, "beta": 115.41}, "sites": [["Ge", "2a", 0, 0, 0], ["Br", "4e", 0.317, 0.1374, 0.6628], ["F", "4e", 0.0104, 0.1823, 0.4226], ["F", "4e", -0.0093, 0.0403, 0.7229], ["F", "4e", 0.2873, 0.5979, 0.5358], ["F", "4e", 0.2692, 0.0951, 0.1425], ["F", "4e", 0.4469, 0.7141, 0.9101]], "relaxed_in": "r²SCAN+rVV10", "starting_structure": "a calculated one from the Materials Project"}, "values": {"static_permittivity": 5.56, "electronic_permittivity": 2.45, "ionic_permittivity": 3.11, "refractive_index": 1.56, "principal_refractive_indices": [1.502, 1.527, 1.661], "birefringence": 0.159, "reflectance_below_the_gap": 0.048, "electronic_polarisability_Å3_per_formula_unit": 14.4, "static_permittivity_tensor": [[7.95, 0, 0.45], [0, 4.28, 0], [0.45, 0, 4.45]], "electronic_permittivity_tensor": [[2.67, 0, 0.17], [0, 2.26, 0], [0.17, 0, 2.42]], "born_charges_e": [{"site": "Ge", "mean": 3.91, "tensor": [[4.42, -0.82, -1.09], [-0.2, 3.68, -0.8], [0.57, -0.44, 3.64]]}, {"site": "Br", "mean": 2.83, "tensor": [[3.49, 0.57, 0.79], [0.76, 2.13, -0.92], [0.52, -0.78, 2.87]]}, {"site": "F1", "mean": -0.7, "tensor": [[-0.62, 0.27, -0.62], [0.11, -0.41, 0.34], [-0.41, 0.39, -1.07]]}, {"site": "F2", "mean": -1.21, "tensor": [[-1.56, -0.55, 0.68], [-0.64, -0.96, 0.42], [0.37, 0.22, -1.1]]}, {"site": "F3", "mean": -1.25, "tensor": [[-1.55, -0.77, -0.64], [-0.58, -0.97, -0.4], [-0.76, -0.4, -1.22]]}, {"site": "F4", "mean": -0.94, "tensor": [[-0.93, -0.08, 0.06], [-0.16, -0.98, -0.04], [-0.16, -0.17, -0.9]]}, {"site": "F5", "mean": -0.7, "tensor": [[-1.05, 0.58, 0.27], [0.58, -0.66, -0.3], [0.15, -0.19, -0.39]]}], "infrared_active_frequencies_cm-1": [36, 45, 55, 85, 93, 103, 108, 129, 129, 149, 150, 176, 181, 185, 196, 201, 203, 225, 226, 282, 286, 286, 300, 313, 327, 346, 349, 378, 380, 491, 494, 515, 557, 631, 632, 665, 668, 706, 720], "permittivity_that_each_adds": [0.01, 0.0, 0.01, 0.16, 0.01, 0.03, 0.32, 0.14, 0.09, 0.11, 0.05, 0.0, 0.27, 0.06, 0.11, 0.19, 0.01, 0.04, 0.01, 0.18, 0.01, 0.15, 0.13, 0.04, 0.1, 0.07, 0.0, 0.01, 0.15, 0.25, 0.0, 0.13, 0.16, 0.01, 0.05, 0.02, 0.01, 0.02, 0.01], "other_optical_frequencies_cm-1": [38, 46, 55, 73, 75, 75, 88, 91, 121, 127, 151, 152, 170, 172, 192, 197, 221, 224, 290, 290, 305, 306, 340, 342, 350, 351, 407, 411, 490, 495, 628, 632, 638, 639, 663, 671], "highest_polar_longitudinal_frequency_cm-1": 731}, "ground_state": {"method": "r²SCAN+rVV10", "program": "dft", "energy_above_hull_meV_per_atom": 0, "magnetic_order": "none"}, "notes_on_the_results": {"notes": ["Of the 3.11 that the ions add to the mean permittivity, 0.32 comes from the vibration at 108 cm⁻¹ (kinetic energy 83% F) and 0.27 from that at 181 cm⁻¹ (78% F and 17% Br). The lowest vibration that adds 0.1 or more is at 85 cm⁻¹ (65% F, 20% Ge and 15% Br), and adds 0.16. The polar vibrations' mean frequency, weighted by what each adds and taken over inverse squares, is 173 cm⁻¹. That leaves out those under 85 cm⁻¹, which together add only 0.02.", "The lowest optical vibration's kinetic energy is 45% F, 38% Br and 18% Ge, and the highest one's 68% F and 30% Ge.", "The structure's symmetry forbids piezoelectricity."]}, "run_times": {"this_property": ["r²SCAN+rVV10 finite-difference Γ-point phonons with their ground state (26 atoms, 24 k-points): 2.2 min on 16 vCPUs (AMD EPYC).", "r²SCAN DFPT permittivity and Born charges with their ground state (26 atoms, 24 k-points, further k-points of its own for the field's response): 23 s on 16 vCPUs (AMD EPYC).", "Together these used 42 vCPU-minutes."]}}